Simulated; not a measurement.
{"formula": "Mn6FeIr", "space_group": "P4/mmm", "property": "Mössbauer parameters", "of": {"nucleus": "193Ir"}, "method": {"name": "r²SCAN", "program": "dft", "known_error": "These runs use the DFT code's usual PAW data, as the ground state did."}, "notes": ["The hyperfine field rests on the calculated magnetic order, leaves out its orbital and dipolar parts, which can be as large, and isn't given as a value. It has hardly been tested at this nucleus, and may be several times off.", "Spin–orbit coupling is left out, which can move the gradients at and beside Ir. In our tests it moved some heavy elements' by next to nothing, and Bi's in Bi₂Se₃ by over half.", "The gradients are those of the magnetic state, whose order, uneven filling of the orbitals or slight distortion can give a site a gradient or an asymmetry that the structure's symmetry forbids.", "The remaining notes are on the crystal's structure and ground state.", "r²SCAN puts the magnetic metals Cr, Fe and Co too low in energy beside many of their compounds, so one that has been made can seem unstable, most of all where that element is among its competing phases.", "A non-collinear magnetic order, of which none was calculated, may be lower.", "r²SCAN can give a metal moments that are too large, or that the real one lacks, and can choose the wrong order.", "r²SCAN's large moments on Mn made several metals' volumes over 5% too large in our tests."], "caution": "The crystal's structure or ground state is in some doubt; see the notes after the results.", "values": {"sites": {"Ir": {"isomer_shift_mm_per_s": 0.99, "quadrupole_splitting_mm_per_s": -0.78, "Vzz_1e21_V_per_m2": -4.9, "asymmetry": 0.46, "Vzz_axis": "at right angles to c", "contact_hyperfine_field_T": null}}}, "structure": {"cell": {"a": 5.316, "c": 3.861}, "sites": [["Mn", "2e", 0, 0.5, 0.5], ["Mn", "4j", 0.2502, 0.2502, 0], ["Fe", "1b", 0, 0, 0.5], ["Ir", "1d", 0.5, 0.5, 0.5]], "relaxed_in": "r²SCAN", "starting_structure": "a calculated one from the Alexandria database"}, "ground_state": {"method": "r²SCAN", "program": "dft", "energy_above_hull_meV_per_atom": 23, "magnetic_order": "ferrimagnetic"}, "notes_on_the_results": {"notes": ["The parameters are for atoms at rest. Velocities are for the γ ray of 73 keV. The splitting has the sign of eQVzz, for the ground level's tabulated quadrupole moment Q of +751 mb (Stone, IAEA, INDC(NDS)-0833, 2021).", "At Ir the calculation gives a contact hyperfine field of −100.2 T, counted as positive along the crystal's net spin moment.", "By Löwdin's projections in the DFT code, Ir's d orbitals hold 8.22 electrons, and dxy + dx²−y² − (dxz + dyz)/2 − dz² is +0.03, with z along the axis of Vzz. These counts move charge from anions to cations, so they compare only between sites with like neighbours, and to about 0.03 electron. A positive imbalance makes Vzz more positive, but uneven p orbitals, which aren't counted, often outweigh it.", "The isomer shift is against Ir metal, from the density at the nucleus by a straight line that is fitted to the measured shifts of 7 sites. So few sites make the known error itself unsure, and five of them are complex ions, which we calculated in salts of our own choice.", "The remaining notes are on the crystal's structure and ground state.", "In its magnetic order, a distortion strains the crystal by up to 2.6% and shifts atoms by up to 0.03 Å, which is averaged out in the structure that is given."]}, "run_times": {"this_property": ["r²SCAN single point with electric field gradients (8 atoms, 3,630 k-points, spin-polarised): 2.8 min on 16 vCPUs (Intel Xeon).", "r²SCAN single point with electric field gradients on a coarser k-mesh as a check (8 atoms, 1,728 k-points, spin-polarised): 40 s on 16 vCPUs (Intel Xeon).", "r²SCAN single point (8 atoms, 784 k-points, spin-polarised): 38 s on 16 vCPUs (AMD EPYC).", "Together these used 65 vCPU-minutes."]}}